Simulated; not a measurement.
{"formula": "LiTa3O8", "space_group": "C2/c", "property": "Bader charges", "method": {"name": "r²SCAN, with Bader's analysis of the density", "program": "our DFT code", "known_error": "In our tests on over 100 crystals, our DFT code's and VASP's mean charges of an element differed by 0.01 e in the median, and by about 0.3 e at most, in perchlorates, where our DFT code's match a calculation with all the electrons."}, "notes": ["Sites are numbered by element in the order of the structure's list, and are given only where an element's atoms differ by 0.05 e or more.", "A Bader charge is not an oxidation state: in a salt it's usually smaller, and in an alloy it also counts how the atoms share the space.", "Our own script averages the atoms' charges, and gives any maximum of the density on a bond between two like atoms of a non-metal or metalloid to those atoms.", "The values leave out spin–orbit coupling.", "The remaining notes are on the crystal's structure and ground state.", "In a wide-gap oxide of Ti, V, Nb, Ta, Mo or W, the gap in r²SCAN is typically 0 to 15% below the measured edge of absorption, by our tests."], "caution": "The crystal's structure or ground state is in some doubt; see the notes after the results.", "values": {"mean_charges_e": {"Li": 0.92, "Ta": 3.04, "O": -1.25}, "charges_of_unlike_sites_e": {"Ta1": 3.08, "Ta2": 3.02, "O1": -1.24, "O2": -1.24, "O3": -1.29, "O4": -1.24}, "mean_basin_volumes_Å3": {"Li": 3.3, "Ta": 9.2, "O": 13.3}}, "structure": {"cell": {"a": 9.429, "b": 11.565, "c": 5.045, "beta": 90.94}, "sites": [["Li", "4e", 0, 0.1572, 0.25], ["Ta", "4e", 0, 0.6692, 0.25], ["Ta", "8f", 0.2406, 0.0868, 0.7463], ["O", "8f", 0.1166, 0.3219, 0.0754], ["O", "8f", 0.1167, 0.197, 0.6048], ["O", "8f", 0.1325, 0.4366, 0.5818], ["O", "8f", 0.1461, 0.0491, 0.064]], "relaxed_in": "r²SCAN", "starting_structure": "a measured one from the Crystallography Open Database"}, "ground_state": {"method": "r²SCAN", "program": "our DFT code", "energy_above_hull_meV_per_atom": 0, "magnetic_order": "none"}, "notes_on_the_results": {"notes": ["The remaining notes are on the crystal's structure and ground state.", "The crystal's relaxation moved far from the starting structure.", "Learned potentials relaxed some other structures of this formula and put them higher, and DFT didn't calculate them, so one may still be lower."]}, "run_times": {"this_property": ["Our DFT code, r²SCAN single point with Bader charges (24 atoms, 144 k-points): 9 s on 16 vCPUs (AMD EPYC)."]}}